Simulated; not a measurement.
{"formula": "Ag3BS4", "space_group": "Pmn2_1", "property": "relaxed structure and formation energy", "method": {"name": "r²SCAN", "program": "dft", "known_error": "On compounds other than oxides and halides in our tests, it missed measured formation enthalpies by 0.06 eV per atom and volumes by 1.6% on average. Its competing phases and elements may have used any of our builds. Put on one zero, their energies agreed within 0.13 meV per atom in nine of ten, but about one magnetic run in fifty ended in another state."}, "notes": ["The hull is built from a list of measured and predicted phases of these elements, in the same method. Most of those were relaxed by a learned potential and then loosely by DFT, which in a few left the potential's cell as it was.", "In our tests the cohesive energies of 22 transition metals missed by 0.4 eV per atom on average, and a compound carries its elements' errors in proportion.", "The states at the Fermi level are averaged over about 0.1 eV.", "A label such as Ag1 counts that element's sites, in the structure's order.", "The formation energy is relative to fcc Ag, α-rhombohedral B and orthorhombic S₈.", "Our list of phases has no other structure of this formula, so none was compared."], "values": {"formation_energy_eV_per_atom": -0.148, "energy_above_hull_meV_per_atom": 96, "cohesive_energy_eV_per_atom": 3.48, "band_gap_eV": 0.0, "states_at_fermi_level_per_eV_per_atom": 0.69, "unenhanced_sommerfeld_coefficient_mJ_per_K2_per_mol_of_atoms": 1.63, "density_g_per_cm3": 5.01, "volume_Å3_per_atom": 19.16, "magnetic_order": "none", "dimensions_of_bonding": 3, "is_polar": true, "nearest_neighbours_Å": {"B–S": 1.9, "Ag–S": 2.46}, "neighbours": {"Ag1": "4 S (2 at 2.48 and 2 at 2.58 Å) and 2 Ag at 3.10 Å [AgS₄ tetrahedron, angles 101 to 132°]", "Ag2": "4 S at 2.46 to 2.55 Å and 1 Ag at 3.10 Å [AgS₄ tetrahedron, angles 97 to 132°]", "B": "4 S (1 at 1.90, 1 at 1.91 and 2 at 1.92 Å)", "S1": "1 B at 1.91 Å and 3 Ag (1 at 2.48 and 2 at 2.53 Å)", "S2": "1 B at 1.90 Å and 3 Ag at 2.48 Å", "S3": "1 B at 1.92 Å and 3 Ag (1 at 2.46, 1 at 2.55 and 1 at 2.58 Å)"}, "lowest_mixture_of_other_formulas": [{"formula": "Ag9BS6", "space_group": "P1", "share_of_atoms": 0.571, "formation_energy_eV_per_atom": -0.19, "structure_is_by_analogy": true}, {"formula": "BS2", "space_group": "P2_1/c", "share_of_atoms": 0.268, "formation_energy_eV_per_atom": -0.458}, {"formula": "AgS2", "space_group": "Pa-3", "share_of_atoms": 0.161, "formation_energy_eV_per_atom": -0.08, "structure_is_by_analogy": true}], "energy_above_that_mixture_meV_per_atom": 96}, "structure": {"cell": {"a": 7.259, "b": 6.375, "c": 6.624}, "sites": [["Ag", "2a", 0, 0.0987, 0], ["Ag", "4b", 0.2292, 0.6881, 0.0064], ["B", "2a", 0, 0.8204, 0.4665], ["S", "2a", 0, 0.1046, 0.3738], ["S", "2a", 0, 0.8059, 0.7534], ["S", "4b", 0.2214, 0.684, 0.3771]], "relaxed_in": "r²SCAN", "before_relaxation": {"source": "a calculated one from the Alexandria database", "space_group": "Pmn2_1", "cell": {"a": 7.38, "b": 6.474, "c": 6.603}, "sites": [["Ag", "2a", 0, 0.1064, 0], ["Ag", "4b", 0.2377, 0.6848, 0.0073], ["B", "2a", 0, 0.8195, 0.4741], ["S", "2a", 0, 0.0996, 0.3796], ["S", "2a", 0, 0.8042, 0.7633], ["S", "4b", 0.2184, 0.6858, 0.3836]]}}, "notes_on_the_results": {"notes": ["DFT reaches this structure both by itself and after a learned potential has taken the relaxation's first steps. No distortion of lower symmetry was looked for, except any that an order of spins or orbitals brings, so the crystal may be unstable against one.", "Through its 4 S, each Ag shares corners with 8 Ag (Ag–S–Ag 77 to 111°) and 4 B. Through its 4 S, B shares corners with 12 Ag.", "No lower state came from starting with parallel or opposed spins. The first, coarse run had moments, which died in the relaxation."]}, "run_times": {"relaxation_and_ground_state": ["The learned potential PET-MAD, first guess at the structure, which DFT may not use (16 atoms): 14 s on 4 vCPUs (AMD EPYC).", "r²SCAN single point, 4 runs (16 atoms): from 19 s (120 k-points, light settings) to 33 s (36 k-points, spin-polarised) on 4 vCPUs (AMD EPYC), summing to 1.8 min.", "r²SCAN single point, 10 runs: from 12 s to 25 s (both of those: 16 atoms, 120 k-points, spin-polarised, light settings) on 16 vCPUs (AMD EPYC), summing to 3.0 min.", "r²SCAN relaxation, 3 runs (16 atoms): from 13 s (54 k-points, 5 steps) to 48 s (128 k-points, spin-polarised, 7 steps) on 16 vCPUs (AMD EPYC), summing to 1.8 min.", "r²SCAN single point with band energies (16 atoms, 150 k-points, bands at 148 k-points): 20 s on 16 vCPUs (AMD EPYC).", "Together these used 90 vCPU-minutes."]}}